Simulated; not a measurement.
{"series": "Ni(CH3CH(CH2)NCHCHNCH(CH3)CH3)*, on the clean faces of conductors", "what_changes": "the face", "about": "These values are gathered from the members' own records, and the series may have further members that aren't given here. A pair of members is compared in the methods that have both. The methods disagree on it if two put it in opposite orders, each by more than any stated margin, and it's otherwise too close to tell if one is within that margin. Signs are counted likewise. A percentage is null where the mean size is within the margin. Agreement between methods doesn't show that they're right.", "quantities": [{"quantity": "the energy of Ni(solid) + 8 CH4(g) + 2 NH3(g) → Ni(CH3CH(CH2)NCHCHNCH(CH3)CH3)* + 11.5 H2(g), in eV", "methods_and_checks": ["Plane-wave PAW DFT. rev-vdW-DF2 made the structures and vibrations, from starts that learned potentials proposed, and r²SCAN+rVV10, optB88-vdW and RPBE are single points on those structures. optB88-vdW is close kin to rev-vdW-DF2, so their agreement shows little, and RPBE has no dispersion, so it binds large fragments too weakly. A star marks what is adsorbed. Each fragment is alone in its cell on a clean face, where a film that grows is crowded and rough. Energies are electronic, with no zero-point energy unless they say so. Against 9 binding energies of H, O and small molecules on Ru, Rh and Ir, derived from measurements, the mean absolute error was 0.33 eV (29% of the mean size) in rev-vdW-DF2, 0.49 (43%) in r²SCAN+rVV10, 0.33 (29%) in optB88-vdW and 0.29 (25%) in RPBE. In rev-vdW-DF2, all of them were too strong. RPBE's error is mostly that of NH₃ and two alkanes, which it binds too weakly or not at all. In rev-vdW-DF2, 7 differences between them of over 0.2 eV (0.61 on average) were 25% off, and 100% had the right sign. So rev-vdW-DF2 missed our pass mark (0.2 eV and 25%, with differences under 50% off and 85% right in sign). Trends between faces are barely tested. No measured case had a halogen, a precursor or a large ligand, or was on Mo or a compound. In all 26 whole reactions that were checked against tabulated enthalpies (of metal halides, carbonyls and RuO₄), all four methods put the way from the gaseous precursor to the film too far uphill, by a mean 1.6 to 1.9 eV a molecule (47% to 57% of the mean size). Their spread doesn't show this error, and how it's shared among the steps is unknown."], "members": [{"member": "NiAl(100)", "rev-vdW-DF2": 4.09, "r²SCAN+rVV10": 4.98, "optB88-vdW": 3.82, "RPBE": 7.45}, {"member": "δ-Ni₂Si(100)", "rev-vdW-DF2": 6.52, "r²SCAN+rVV10": 7.25, "optB88-vdW": 6.51, "RPBE": 10.09}], "agreement": {"margin": 0.05, "all methods but RPBE": {"on_each_member's_sign": {"agree": 2, "disagree": 0}, "on_each_pair's_order": {"agree": 1, "disagree": 0}}, "all methods": {"on_each_member's_sign": {"agree": 2, "disagree": 0}, "on_each_pair's_order": {"agree": 1, "disagree": 0}}, "r²SCAN+rVV10 against rev-vdW-DF2": {"on_each_member's_sign": {"agree": 2, "disagree": 0}, "on_each_pair's_order": {"agree": 1, "disagree": 0}, "mean_difference": 0.81, "mean_absolute_difference_as_percent_of_the_mean_size": 15.3, "mean_absolute_difference_in_changes_between_members_as_percent_of_their_mean_size": 6.6}, "optB88-vdW against rev-vdW-DF2": {"on_each_member's_sign": {"agree": 2, "disagree": 0}, "on_each_pair's_order": {"agree": 1, "disagree": 0}, "mean_difference": -0.14, "mean_absolute_difference_as_percent_of_the_mean_size": 2.6, "mean_absolute_difference_in_changes_between_members_as_percent_of_their_mean_size": 10.7}, "RPBE against rev-vdW-DF2": {"on_each_member's_sign": {"agree": 2, "disagree": 0}, "on_each_pair's_order": {"agree": 1, "disagree": 0}, "mean_difference": 3.47, "mean_absolute_difference_as_percent_of_the_mean_size": 65.3, "mean_absolute_difference_in_changes_between_members_as_percent_of_their_mean_size": 8.6}}}]}